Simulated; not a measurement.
{"formula": "MnGaF5", "space_group": "C2/c", "property": "relaxed structure and formation energy", "method": {"name": "r²SCAN+U (U = 1.7 eV on Mn)", "program": "dft", "known_error": "On oxides and halides with a U in our tests, it missed measured formation enthalpies by 0.03 eV per atom and volumes by 1% on average. Its competing phases and elements may have used one too. Put on one zero, their energies agreed within 0.13 meV per atom in nine of ten, but about one magnetic run in fifty ended in another state."}, "notes": ["A learned potential took the relaxation's first steps, and DFT finished it. No distortion of lower symmetry was looked for, except any that an order of spins or orbitals brings, so the crystal may be unstable against one.", "The hull is built from a list of measured and predicted phases of these elements, in the same method. Most of those were relaxed by a learned potential and then loosely by DFT, which in a few left the potential's cell as it was.", "The energies of the metals with a U, and of O₂, F₂ and Cl₂, each have a shift that is fitted to measured formation enthalpies.", "In our tests on fluorides of Cr and Co, the method favoured the metal's higher valence by about 0.2 eV per metal atom, which bears on the energy above the hull.", "A label such as F1 counts that element's sites, in the structure's order.", "The formation energy is relative to Mn's fitted energy, α-Ga and F₂'s fitted energy.", "In our tests on five chlorides and bromides, the gap in r²SCAN with a U was up to 1.5 eV too narrow. We have tested no fluoride, whose gap may be several eV too narrow.", "r²SCAN+U can choose the wrong magnetic order, or give one to a crystal that really has none."], "structure": {"cell": {"a": 8.595, "b": 6.227, "c": 7.412, "beta": 115.75}, "sites": [["Mn", "4e", 0, 0.4628, 0.25], ["Ga", "4a", 0, 0, 0], ["F", "4e", 0, 0.086, 0.25], ["F", "8f", 0.0209, 0.2972, 0.9688], ["F", "8f", 0.2374, 0.0337, 0.6266]], "relaxed_in": "r²SCAN+U (U = 1.7 eV on Mn)", "before_relaxation": {"source": "a calculated one from the Alexandria database", "space_group": "C2/c", "cell": {"a": 8.716, "b": 6.324, "c": 7.54, "beta": 115.78}, "sites": [["Mn", "4e", 0, 0.464, 0.25], ["Ga", "4a", 0, 0, 0], ["F", "4e", 0, 0.0903, 0.25], ["F", "8f", 0.0184, 0.2976, 0.9672], ["F", "8f", 0.2376, 0.0301, 0.6258]]}}, "values": {"formation_energy_eV_per_atom": -2.923, "energy_above_hull_meV_per_atom": 10, "band_gap_eV": 3.77, "gap_is_direct": false, "least_direct_gap_eV": 3.78, "density_g_per_cm3": 4.08, "volume_Å3_per_atom": 12.76, "magnetic_order": "antiferromagnetic", "kind_of_order_is_decided_in_this_method": true, "net_moment_μB_per_formula_unit": 0.0, "dimensions_of_bonding": 3, "is_polar": false, "nearest_neighbours_Å": {"Ga–F": 1.85, "Mn–F": 2.03}, "neighbours": {"Mn": "7 F at 2.03 to 2.40 Å [distorted MnF₇ pentagonal bipyramid]", "Ga": "6 F (2 at 1.85, 2 at 1.88 and 2 at 1.93 Å) [GaF₆ octahedron, angles 83 to 97°]", "F1": "2 Ga at 1.93 Å (148° apart) and 1 Mn at 2.35 Å", "F2": "1 Ga at 1.88 Å and 2 Mn at 2.15 and 2.40 Å", "F3": "1 Ga at 1.85 Å and 1 Mn at 2.03 Å (Ga–F–Mn 173°)"}, "shortest_distances_of_other_pairs_Å": {"Mn–Ga": 3.43, "Ga–Ga": 3.71, "Mn–Mn": 3.73}, "lowest_mixture_of_other_formulas": [{"formula": "GaF3", "space_group": "R-3c", "share_of_atoms": 0.571, "formation_energy_eV_per_atom": -2.918, "structure_is_from": "the Materials Project"}, {"formula": "MnF2", "space_group": "P4_2/mnm", "share_of_atoms": 0.429, "formation_energy_eV_per_atom": -2.953, "structure_is_from": "the Materials Project"}], "energy_above_that_mixture_meV_per_atom": 10}, "measured": ["Measured on MnGaF5 (α, MnCrF5 type, Cmmm): density 4.09 g/cm³ (297 K)."], "notes_on_the_results": {"notes": ["Through its 7 F, Mn shares edges with 2 Mn and 2 Ga, and corners with 4 Ga. Through its 6 F, Ga shares edges with 2 Mn, and corners with 4 Mn and 2 Ga (Ga–F–Ga 148°).", "Only estimates put some other structures of this formula higher, so one may still be lower. They rest on stored DFT results in the DFT code's r²SCAN+U+rVV10, shifted by a fit to the scale of the DFT code's r²SCAN+U. Only the shift depends on structures that a learned potential relaxed. The nearest are in space groups Cmcm and Immm, and are estimated to lie about 10 and 15 meV per atom higher.", "The relaxed crystal is itself among the listed phases, one from Alexandria.", "Occupations of the d shells' natural orbitals, out of 1 for each spin, with U = 1.7 eV on Mn: Mn, majority 1.00 × 4, 0.99 and minority 0.07, 0.04, 0.03, 0.02 × 2.", "The band gap is indirect, from the zone-boundary point k = (0, 0, 0.5) to Γ. The least direct gap lies at Γ. Here k is in the reciprocal axes of the conventional cell."]}, "run_times": {"relaxation_and_ground_state": ["The learned potential PET-OMat, first guess at the structure, which DFT may not use (14 atoms): 9 s on 4 vCPUs (AMD EPYC).", "r²SCAN+U single point, 7 runs (14 atoms, spin-polarised): from 7 s (63 k-points) to 18 s (63 k-points, light settings) on 4 vCPUs (AMD EPYC), summing to 99 s.", "r²SCAN+U single point, 10 runs (spin-polarised): from 7 s (28 atoms, 30 k-points, light settings) to 19 s (14 atoms, 245 k-points) on 16 vCPUs (AMD EPYC), summing to 96 s.", "r²SCAN+U relaxation (14 atoms, 63 k-points, spin-polarised, 6 steps): 31 s on 4 vCPUs (Intel Xeon Platinum 8259CL).", "r²SCAN+U single point with band energies (14 atoms, 245 k-points, bands at 106 k-points, spin-polarised): 18 s on 16 vCPUs (AMD EPYC).", "r²SCAN+U single point with band energies (14 atoms, 245 k-points, bands at 20 k-points, spin-polarised): 1.8 min on 4 vCPUs (AMD EPYC).", "Together these used 47 vCPU-minutes."]}}